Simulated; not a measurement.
{"formula": "LiSrP", "space_group": "P6_3/mmc", "property": "lattice thermal conductivity", "of": {"temperature_K": 300}, "method": {"name": "the phonons' Boltzmann equation with three-phonon, four-phonon and isotope scattering, and wave-like tunnelling between branches, on forces from r²SCAN", "program": "The DFT code, phono3py 4.13 and FourPhonon 1.3, with our own scripts for the force constants", "known_error": "In our test of r²SCAN near 300 K on 44 crystals that are bonded in three dimensions, it lay typically 13% above single crystals' measured values and 50% above polycrystals', and one in ten was off by a factor of 2."}, "notes": ["The crystal is taken as perfectly ordered, and any mixing of its elements on one kind of site, as in a solid solution, would usually lower the conductivity, and greatly if their masses differ widely.", "The conductivity is a mean over directions, for the perfect lattice as it is at 0 K, whether or not that survives to this temperature.", "The force constants were fitted to the forces in 92 randomly displaced supercells, with Born charges found by perturbation theory with r²SCAN.", "The strongest bonds set the cubic forces' share, which says little of a loosely held atom.", "The carriers' medians are weighted by the heat that each mode carries, and that of the free path needn't be the product of the other two. These medians follow whichever modes still carry the heat, so more scattering can raise them.", "Branches are counted from the lowest at each wavevector.", "The phonons' mesh has 2,025 wavevectors, and a listed mode's share of the heat is that of all its equivalent wavevectors together. The modes nearest Γ also stand for the longer waves that the mesh misses, so their shares, and those of the lowest frequencies, depend on the mesh.", "Tunnelling between branches is in the conductivity, and is left out of the shares of the heat and of the medians.", "The grains' walls are taken to scatter every phonon. The values by axis within one grain have the bulk crystal's tunnelling.", "Wavevectors q are in the reciprocal axes of the conventional cell.", "The remaining notes are on the crystal's structure and ground state.", "The gap in r²SCAN is typically 20 to 30% too narrow, by our tests."], "structure": {"cell": {"a": 4.373, "c": 8.047}, "sites": [["Li", "2c", "1/3", "2/3", 0.25], ["Sr", "2a", 0, 0, 0], ["P", "2d", "1/3", "2/3", 0.75]], "relaxed_in": "r²SCAN", "starting_structure": "a calculated one from the Materials Project"}, "values": {"conductivity_W_per_m_K": 3.6, "conductivity_by_axis_W_per_m_K": {"a": 3.6, "b": 3.6, "c": 3.4}, "isotopically_pure_conductivity_W_per_m_K": 3.6, "conductivity_in_100_nm_grains_W_per_m_K": 2.5, "conductivity_by_axis_within_one_100_nm_grain_W_per_m_K": {"a": 2.5, "b": 2.5, "c": 2.5}, "frequency_below_which_heat_is_carried_in_100_nm_grains_cm-1": {"50%": 82, "90%": 201}, "percent_of_heat_by_the_lowest_three_branches_in_100_nm_grains": 56, "lattice_thermal_diffusivity_mm2_per_s": 2.1, "isochoric_heat_capacity_MJ_per_m3_K": 1.67, "heat_carriers": {"median_free_path_nm": 20, "median_speed_km_per_s": 3.1, "median_lifetime_ps": 6.0, "percent_of_heat_capacity_that_carries_half_the_heat": 1.1}, "frequency_below_which_heat_is_carried_cm-1": {"50%": 64, "90%": 181}, "percent_of_heat_by_frequency_cm-1": {"0 to 25": 14, "25 to 50": 24, "50 to 75": 20, "75 to 100": 14, "100 to 125": 9, "125 to 150": 4, "150 to 175": 3, "175 to 200": 3, "200 to 225": 4, "over 225": 3}, "percent_of_heat_by_branch": {"1": 21, "2": 18, "3": 28, "4": 5, "5": 7, "6": 7, "7 to 18": 14}, "modes_that_carry_the_most_heat": [{"branch": 3, "at": "q = (1/15, 0, 0)", "equivalent_wavevectors": 6, "frequency_cm-1": 34, "speed_km_per_s": 5.7, "lifetime_ps": 48, "percent_of_heat": 7.9}, {"branch": 1, "at": "q = (1/15, 0, 1/9)", "equivalent_wavevectors": 12, "frequency_cm-1": 24, "speed_km_per_s": 3.1, "lifetime_ps": 56, "percent_of_heat": 4.5}, {"branch": 3, "at": "q = (1/15, 0, 1/9)", "equivalent_wavevectors": 12, "frequency_cm-1": 42, "speed_km_per_s": 5.4, "lifetime_ps": 14, "percent_of_heat": 3.4}, {"branch": 2, "at": "q = (1/15, 0, 0)", "equivalent_wavevectors": 6, "frequency_cm-1": 22, "speed_km_per_s": 3.6, "lifetime_ps": 50, "percent_of_heat": 3.2}, {"branch": 3, "at": "q = (0, 0, 1/9)", "equivalent_wavevectors": 2, "frequency_cm-1": 23, "speed_km_per_s": 5.0, "lifetime_ps": 89, "percent_of_heat": 3.0}, {"branch": 2, "at": "q = (1/15, 0, 1/9)", "equivalent_wavevectors": 12, "frequency_cm-1": 27, "speed_km_per_s": 3.5, "lifetime_ps": 27, "percent_of_heat": 2.7}, {"branch": 1, "at": "q = (1/15, 0, 0)", "equivalent_wavevectors": 6, "frequency_cm-1": 21, "speed_km_per_s": 3.4, "lifetime_ps": 29, "percent_of_heat": 1.7}, {"branch": 3, "at": "q = (1/15, 1/15, 1/9)", "equivalent_wavevectors": 12, "frequency_cm-1": 62, "speed_km_per_s": 5.0, "lifetime_ps": 8.6, "percent_of_heat": 1.4}], "heat_capacity_weighted_anharmonic_linewidth_percent_of_frequency": 2.3, "cubic_forces_at_classical_thermal_displacements_percent_of_harmonic": 16, "four_phonon_percent_of_heat_carrying_phonons_scattering": 5, "tunnelling_percent_of_conductivity": 2}, "ground_state": {"method": "r²SCAN", "program": "dft", "energy_above_hull_meV_per_atom": 0, "magnetic_order": "none"}, "notes_on_the_results": {"notes": ["The conductivity would be 6% higher without four-phonon scattering, and unchanged in the relaxation-time approximation.", "Our own correction for the longest sound waves, which phono3py's mesh samples poorly, gives 12% of the conductivity.", "Tunnelling isn't calculated again for the mean values without four-phonon scattering, with one isotope of each element and in grains, but is held at 0.08 W/(m K).", "By the fitted force constants, the lowest optical mode at Γ is 93 cm⁻¹, moving the atoms mostly perpendicular to c, with 100% of its kinetic energy on Sr; and the lowest mode of the waves that double the cell, at M, is 56 cm⁻¹, with 78% of its kinetic energy on Sr and 15% on Li.", "A separate calculation of its harmonic spectrum, by frozen waves, found no imaginary mode at its own wavevectors."]}, "run_times": {"this_property": ["Drawing of randomly displaced supercells: 1 s on 4 vCPUs (AMD EPYC).", "r²SCAN single point, 92 runs: from 9 s (18 atoms, 16 k-points) to 25 s (30 atoms, 12 k-points) on 4 vCPUs (AMD EPYC), summing to 23 min.", "r²SCAN single point, 4 runs (30 atoms): from 9 s to 11 s (both of those: 16 k-points) on 16 vCPUs (AMD EPYC), summing to 40 s.", "r²SCAN DFPT permittivity and Born charges with their ground state (6 atoms, 144 k-points, 405-point k-mesh for the density and further k-points of its own for the field's response): 29 s on 4 vCPUs (AMD EPYC).", "phono3py and FourPhonon, phonon Boltzmann transport with three-phonon scattering and randomly sampled four-phonon processes, after a fit of force constants to given forces (6 atoms, 2,025 three-phonon q-points): 2.9 min on 16 vCPUs (AMD EPYC).", "Together these used 2.5 vCPU-hours."]}}